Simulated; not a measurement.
{"formula": "Ra3Nb2S7", "space_group": "I4/mmm", "property": "band gap", "method": {"name": "HSE06, without phonons or spin–orbit coupling, but for the values that name the coupling", "program": "dft", "known_error": "In our tests HSE06 closed several narrow gaps, of up to 0.3 eV, and an optical one of 0.75 eV. A zero can also be false where the real crystal has a lower symmetry."}, "notes": ["The calculation keeps the crystal's symmetry, so it could miss a gap that needs orbitals or charges to order, or atoms to pair.", "The remaining notes are on the crystal's structure and ground state.", "Nearly all the compounds of Ra from which the hull is built are copies of like elements' compounds, so a missing competing phase is likelier than usual."], "values": {"band_gap_eV": 0.0, "band_gap_with_spin_orbit_eV": 0.0}, "structure": {"cell": {"a": 4.86, "c": 25.89}, "sites": [["Ra", "2a", 0, 0, 0], ["Ra", "4e", 0, 0, 0.1832], ["Nb", "4e", 0, 0, 0.4056], ["S", "2b", 0, 0, 0.5], ["S", "4e", 0, 0, 0.3068], ["S", "8g", 0, 0.5, 0.0946]], "relaxed_in": "r²SCAN+rVV10", "starting_structure": "a guess, made by putting other elements into another crystal's structure, with its cell estimated from like compounds, by learned potentials and a fit to DFT's volumes"}, "ground_state": {"method": "r²SCAN+rVV10", "program": "dft", "energy_above_hull_meV_per_atom": 18, "band_gap_eV": 0.0, "band_gap_with_spin_orbit_eV": 0.0, "magnetic_order": "none"}, "notes_on_the_results": {"notes": ["When HSE06 is made self-consistent with spin–orbit coupling, there is still no gap."]}, "run_times": {"this_property": ["HSE06 single point with band energies (12 atoms, 64 k-points, bands at 3 k-points): 20 s on 32 vCPUs (Intel Xeon).", "HSE06 single point (12 atoms, 64 k-points): 17 s on 16 vCPUs (Intel Xeon).", "r²SCAN+SOC single point with band energies (12 atoms, 100 k-points, with a search for the band edges over many further k-points): 2.0 min on 16 vCPUs (AMD EPYC).", "HSE06+SOC single point with band energies (12 atoms, 64 k-points, bands at 1 k-point): 5.0 h on 8 vCPUs (Intel Xeon).", "r²SCAN single point, 2 runs (12 atoms): 14 s (49 k-points) and 48 s (288 k-points) on 4 vCPUs (Intel Xeon).", "r²SCAN single point with band energies (12 atoms, 144 k-points, bands at 91 k-points): 13 s on 16 vCPUs (Intel Xeon).", "Together these used 41 vCPU-hours."]}}